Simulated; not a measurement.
{"formula": "ZnTe", "space_group": "Pmmn", "property": "band gap", "method": {"name": "HSE06, without phonons or spin–orbit coupling, but for the values that name the coupling", "program": "dft", "known_error": "In our tests on 150 semiconductors to which it gave 1 to 4 eV, HSE06 missed the measured gap by 0.3 eV on average, and was up to about 1 eV too narrow in ionic ones."}, "notes": ["The change that spin–orbit coupling makes to the gap is from HSE06 made self-consistent with it.", "In our tests on 16 gaps under 4 eV, HSE06 with the coupling was 0.2 eV narrower than measured on average, and it can be 1 eV narrower in an ionic crystal.", "Coordinates of k are in the reciprocal axes of the conventional cell."], "structure": {"origin_choice": 2, "cell": {"a": 4.28, "b": 13.344, "c": 6.295}, "sites": [["Zn", "2a", 0.25, 0.25, 0.058], ["Zn", "4e", 0.25, 0.6069, 0.458], ["Te", "2b", 0.25, 0.75, 0.1785], ["Te", "4e", 0.25, 0.0889, 0.3031]], "relaxed_in": "r²SCAN+rVV10", "starting_structure": "a calculated one from the Alexandria database"}, "values": {"band_gap_eV": 2.17, "gap_type": "indirect", "valence_top_at": "Γ", "conduction_bottom_at": "zone-boundary point k = (0, 0.5, 0.5)", "least_direct_gap_eV": 2.27, "least_direct_gap_at": "Γ", "band_gap_with_spin_orbit_eV": 1.94, "least_direct_gap_with_spin_orbit_eV": 2.04}, "measured": ["Measured on ZnTe (F-43m): band gap 2.26 eV (bulk).", "Measured on ZnTe (F-43m): band gap 2.39 eV (2 K).", "Measured on ZnTe (cubic, F-43m): band gap 2.28 eV (300 K, direct).", "Measured on ZnTe (F-43m): band gap 2.28 eV (298 K).", "Measured on ZnTe (sphalerite, F-43m): band gap 2.2 eV."], "ground_state": {"method": "r²SCAN+rVV10", "program": "dft", "energy_above_hull_meV_per_atom": 108, "band_gap_eV": 1.65, "band_gap_with_spin_orbit_eV": 1.46, "magnetic_order": "none"}, "notes_on_the_results": {"notes": ["The remaining notes are on the crystal's structure and ground state.", "The crystal lies 108 meV per atom above another structure of this formula, a measured one (COD 1540181) in space group F-43m."]}, "run_times": {"this_property": ["HSE06 single point with band energies, 2 runs (12 atoms): 16 s (18 k-points, bands at 2 k-points) and 19 s (24 k-points, bands at 3 k-points) on 16 vCPUs (AMD EPYC).", "HSE06+SOC single point with band energies (12 atoms, 18 k-points, bands at 2 k-points): 58 s on 32 vCPUs (AMD EPYC).", "Together these used 40 vCPU-minutes."]}}